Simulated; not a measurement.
{"title": "HF adding across the Si–N back bond (to *NH) of (*N)₂(*NH)Si(OH), on β-Si₃N₄(0001) with 6.0 NH₂ and 6.0 NH per nm²", "sort": "addition across a back bond", "process": "chemical etching, by neutral molecules or atoms in a vacuum, with no ions, light or solvent", "equation": "(*N)₂(*NH)Si(OH) + HF(g) → (*N)₂SiF(OH)···*NH₂", "notation": "A star marks an atom that is bound to the rest of the solid, a dot a dangling bond, and (g) one molecule or atom in the gas.", "surface": "β-Si₃N₄(0001) with 6.0 NH₂ and 6.0 NH per nm². On the reacting Si atom, OH took the place of NH₂.", "molecules": ["HF, hydrogen fluoride"], "series": [{"series": "A molecule breaks one of a surface atom's bonds (the proton's relay: none; the surface: β-Si₃N₄(0001) with 6.0 NH₂ and 6.0 NH per nm²; the site: 1; the bond: to *NH (a back bond); the atom's end groups: (OH); the atom's bonds to the solid: 3)", "what_changes": "the etchant", "here": "HF"}, {"series": "A molecule breaks one of a surface atom's bonds (the etchant: HF; the surface: β-Si₃N₄(0001) with 6.0 NH₂ and 6.0 NH per nm²; the site: 1; the bond: to *NH (a back bond); the atom's end groups: (OH); the atom's bonds to the solid: 3)", "what_changes": "the proton's relay", "here": "none"}, {"series": "A molecule breaks one of a surface atom's bonds (the etchant: HF; the proton's relay: none; the surface: β-Si₃N₄(0001) with 6.0 NH₂ and 6.0 NH per nm²; the site: 1; the atom's end groups: (OH); the atom's bonds to the solid: 3; the kind of bond: one to the solid)", "what_changes": "the bond", "here": "to *NH (a back bond)"}, {"series": "A molecule breaks one of a surface atom's bonds (the etchant: HF; the proton's relay: none; the surface: β-Si₃N₄(0001) with 6.0 NH₂ and 6.0 NH per nm²; the site: 1; the bond: to *NH (a back bond); the atom's bonds to the solid: 3)", "what_changes": "the atom's end groups", "here": "(OH)"}, {"series": "A molecule breaks one of a surface atom's bonds (the etchant: HF; the proton's relay: none; the atom's end groups: (OH); the atom's bonds to the solid: 3; the kind of bond: one to the solid)", "what_changes": "the surface and its site, and where an atom has unlike bonds the one that breaks", "here": "β-Si₃N₄(0001) with 6.0 NH₂ and 6.0 NH per nm²; site 1; (*N)₂(*NH)Si(OH); bond to *NH (a back bond)"}, {"series": "A molecule breaks one of a surface atom's bonds (the etchant: HF; the proton's relay: none; the surface: β-Si₃N₄(0001) with 6.0 NH₂ and 6.0 NH per nm²; the site: 1; the atom's end groups at first: (OH); the kind of bond: one to the solid; the earlier steps' gas: H₂O)", "what_changes": "the number of earlier steps on that atom, and where an atom has unlike bonds the one that breaks", "here": "0, (*N)₂(*NH)Si(OH), bond to *NH (a back bond)"}], "method": {"slab": "The slab was cut from the bulk crystal, with five atomic planes. Its lowest layers are held at the bulk's places, and their cut bonds are capped with H. Its top was annealed with the learned potential PET-MAD-S 1.6, and r²SCAN+rVV10 then chose among several forms. For this record DFT relaxed all but the 60 held atoms of the slab's 158 (Si₄₅N₆₈H₄₄O), in a periodic cell of 13.16 by 13.16 Å at 120° (1.50 nm²) that is 25 Å high. The cell's sides and the held atoms' places were set beforehand, with our DFT code, another plane-wave PAW code.", "dft": "Plane-wave PAW DFT in VASP 6.6.1, with a cutoff of 500 eV, the Γ point alone, Gaussian smearing of 0.01 eV and a dipole correction. Each gas is one molecule in a box, at the same cutoff. The PAW datasets are VASP's F_GW_new, H_GW, N_GW_new, O_GW_new and Si, whose projectors are applied in real space on slabs. Structures were converged on r²SCAN+rVV10's own forces, to 0.03 eV/Å unless a doubt says otherwise, by our optimiser, in which a learned potential only chooses the next point. Each energy is then a single point from a fresh start, with its total moment held at a whole number. Where a closed shell on a slab had orbitals that polarise easily, or a narrow gap, a start with opposed moments was tried too, and a triplet if that won, if the gap was narrow or, in r²SCAN+rVV10, if one atom had filled and empty levels close together. A molecule with a small gap was tried at other total moments. Other methods began from r²SCAN+rVV10's moments, and on a slab kept an open shell's total. The lowest state is given, and that search can miss a lower one. The values in HSE06-D3(BJ), rev-vdW-DF2 and RPBE are such single points on r²SCAN+rVV10's structures, and not those methods' own minima or saddles. RPBE has no dispersion term, so can put a state that dispersion binds, as it does a large adsorbed molecule, far too high. Short launches in RPBE start each run, seed its spins, and print the charges of r²SCAN+rVV10's orbitals, which they then hold still. Their energies and forces, of which VASP can warn, aren't used. HSE06's exact exchange is on VASP's coarser grid (PRECFOCK = Fast), which by an estimate puts about 1% of such cases off by 0.02 to 0.05 eV, or over 10% of a small value.", "search": "Paths were searched with the potential PET-MAD (PET-MAD-S 1.6, learned from r²SCAN without spin), with D3(BJ) added. From 1 choice of reacting atoms it relaxed 179 poses with the bonds half made, tried to climb from 26 of them to saddles, and drove the bonds from 16 other starts, and found 33 paths, repeats included. 6 of the lowest paths were then tried in DFT. The record gives one that runs downhill from the gas if there is one, and otherwise the lowest, preferring those without side reactions. Each saddle has a negative curvature in DFT, and was followed down on both sides. A lower path, or another reaction altogether, may exist. Any barrier between the gas and the path's start wasn't searched for in DFT. Beside those counts, a second search from 40 new starts, with another learned potential, offered DFT two further paths. Adsorbed forms were then sought again, by 230 relaxations on PET-MAD, this time also keeping those in which a proton passes to a base. Some began on the nearby NH₂ groups, which was only tried for hydrogen halides. DFT relaxed 2 of the new forms.", "clusters": "A value “on a cluster” is the slab's in HSE06-D3(BJ), plus the named method's less HSE06-D3(BJ)'s on H10FN3OSi2, which is cut from each structure around the reacting atoms, with H on its 7 cut bonds. A gas is its own cluster. Those runs are PySCF's, all-electron and scalar-relativistic (X2C), with density fitting and no counterpoise correction. The functionals are in x2c-TZVPPall with added diffuse functions, and the VV10 and rVV10 terms are evaluated on densities that were converged without them. CCSD(T) is on restricted Hartree–Fock orbitals in x2c-TZVPPall, with a frozen core, and without the empty natural orbitals that MP2 and HSE06 hardly fill. MP2 adds those orbitals and the step to x2c-QZVPPall with diffuse functions, without extrapolating. Whatever the cluster leaves out, such as most of a molecule's binding by dispersion, stays the hybrid's. As a test of the cut, the change from r²SCAN+rVV10 to HSE06-D3(BJ) in the barrier differs by 0.07 eV between cluster and slab, or 5% of that value. In six steps of deposition, ωB97M-V's values on a cluster lay a mean 0.07 eV (6%) from its values on the whole slab in our DFT code, mostly binding more, and 0.19 eV (25%) for one adsorption.", "zero_point_terms": "They are harmonic, from the vibrations of 10 atoms at and around the reacting bonds, with all the others held. DFT's are from central differences of 0.03 Å, which soften the turning of an X–H, so that a free H₂'s or HF's reads up to about 200i cm⁻¹. "}, "known_errors": ["Where 17 saddles from the same search were set against experiments, mostly for small molecules on silicon and metals, r²SCAN+rVV10's energy from the gas was off by 0.38 eV on average (70% of their mean size), and too low in 16. Against seven measured activation energies of eliminations from silanes, halodisilanes and germanes in the gas, r²SCAN+rVV10 with zero-point terms was off by 0.18 eV on average (8%), and missed our mark on the changes between like reactions (0.28 eV off, or about 100% of their mean size). On those molecules ωB97M-V (7%) and CCSD(T) (5%) met our marks. The highest step of one atom's removal didn't predict the measured activation energies of eight whole etches of Si and SiO₂, and missed our mark. Three of those, all by halogens or their atoms, had a stage for which no path to a stable product was found, and the other five were off by 0.8 eV on average (about 80%). These checks, and any counts of repeated searches, are from calculations in our DFT code, another code. The quickest 26 of 28 steps that were searched afresh in both codes had the same sort of outcome, though in one a search found only a part of the path. Their r²SCAN+rVV10 barriers and other energies differed by a mean 0.018 eV (under 2%), and by at most 0.05 eV but for two reaction energies (0.13 and 0.28 eV), whose searches probably found different products. The other 2 weren't compared.", "In a random 44 steps with a whole barrier, a harder search from another seed moved that by a mean 0.04 eV (3%), and lowered no highest saddle by over 0.05 eV, but in two it found only a barrier 0.3 or 0.5 eV (5 or 48%) higher. Of eight with a partial or stray path, it lowered one by 1.05 eV (75% of those barriers' mean). Of 11 with no barrier, it gave a saddle in one. ", "Energies are electronic ones, extrapolated to no smearing, with no zero-point, thermal or entropy terms and no spin–orbit coupling. They hold for this slab and coverage, and the slab's size wasn't varied for this case.", "A lower adsorbed form may still lie nearby. "], "doubts": ["The crystal's own narrow channels run straight through the slab, to its held back.", "Some of these results are doubtful; see the notes after them."], "reacting_bonds": {"mechanism_searched": "The reacting Si atom gains F, and its N gains H. The learned potential found no product in which those two stay apart, so they may keep a dative bond (···).", "site_and_mechanism": "directly", "bonds_to_form": ["Si85–F159", "N99–H160"], "bonds_to_break": ["F159–H160"], "bonds_free_to_break_or_stay": ["Si85–N99"]}, "outcome": "Two saddles were found on the path.", "values": [{"quantity": "barrier", "definition": "The energy of saddle 2 less that of the adsorbed complex. It's the path's largest rise from a minimum to a later saddle. The path itself starts 0.61 eV above the latter, and no barrier between those two was calculated.", "eV": {"r²SCAN+rVV10": 1.26, "CCSD(T) on a cluster": 1.44, "HSE06-D3(BJ)": 1.42, "rev-vdW-DF2": 1.27, "RPBE": 1.64, "ωB97M-V on a cluster": 1.35}, "agreement": "The slab's 3 methods with dispersion span 0.16 eV, or 13% of r²SCAN+rVV10's value.", "zero_point_term_to_add_eV": {"r²SCAN+rVV10": 0.03}}, {"quantity": "saddle's energy from the gas", "definition": "The energy of saddle 2 less that of the reactants apart. It's negative where the saddle lies below the gas's level.", "eV": {"r²SCAN+rVV10": 0.53, "CCSD(T) on a cluster": 0.83, "HSE06-D3(BJ)": 0.74, "rev-vdW-DF2": 0.58, "RPBE": 1.2, "ωB97M-V on a cluster": 0.7}, "agreement": "The slab's 3 methods with dispersion agree on the sign, and span 0.21 eV, or 40% of r²SCAN+rVV10's value. RPBE, without dispersion, has the same sign as r²SCAN+rVV10.", "zero_point_term_to_add_eV": {"r²SCAN+rVV10": 0.11}}, {"quantity": "reverse barrier", "definition": "The energy of saddle 2 less that of the path's end. It's the largest such rise on the way back from the path's end.", "eV": {"r²SCAN+rVV10": 0.2, "CCSD(T) on a cluster": 0.28, "HSE06-D3(BJ)": 0.22, "rev-vdW-DF2": 0.18, "RPBE": 0.21, "ωB97M-V on a cluster": 0.23}, "agreement": "The slab's 3 methods with dispersion span 0.04 eV, or 20% of r²SCAN+rVV10's value.", "zero_point_term_to_add_eV": {"r²SCAN+rVV10": -0.04}}, {"quantity": "adsorption energy", "definition": "The energy of the adsorbed complex less that of the reactants apart. It's negative where the gas binds, before it reacts. Only places near the reacting sites were searched.", "eV": {"r²SCAN+rVV10": -0.73, "CCSD(T) on a cluster": -0.62, "HSE06-D3(BJ)": -0.67, "rev-vdW-DF2": -0.69, "RPBE": -0.44, "ωB97M-V on a cluster": -0.65}, "agreement": "The slab's 3 methods with dispersion agree on the sign, and span 0.06 eV, or 8% of r²SCAN+rVV10's value. RPBE, without dispersion, has the same sign as r²SCAN+rVV10.", "zero_point_term_to_add_eV": {"r²SCAN+rVV10": 0.08}}, {"quantity": "reaction energy", "definition": "The energy of the path's end less that of the reactants apart. It's negative where the step releases energy. The product is the minimum in which this path ends, and may not be the lowest.", "eV": {"r²SCAN+rVV10": 0.33, "CCSD(T) on a cluster": 0.54, "HSE06-D3(BJ)": 0.53, "rev-vdW-DF2": 0.39, "RPBE": 0.99, "ωB97M-V on a cluster": 0.47}, "agreement": "The slab's 3 methods with dispersion agree on the sign, and span 0.20 eV, or 61% of r²SCAN+rVV10's value. RPBE, without dispersion, has the same sign as r²SCAN+rVV10.", "zero_point_term_to_add_eV": {"r²SCAN+rVV10": 0.15}}, {"quantity": "reaction energy to the lowest product found", "definition": "The same equation's energy, to the lowest product found, which another step's search on this surface had reached in another program, and DFT relaxed again here. No path to that product was calculated. This case's series take this value. Its route or site: directly. In it Si85 is bonded to F159, O157, N94, N79 and N99; N99 is bonded to H160, H132, Si72 and Si85; F159 is bonded to Si85; H160 is bonded to N99.", "eV": {"r²SCAN+rVV10": 0.26, "HSE06-D3(BJ)": 0.46, "rev-vdW-DF2": 0.35, "RPBE": 0.87}, "agreement": "The slab's 3 methods with dispersion agree on the sign, and span 0.20 eV, or 77% of r²SCAN+rVV10's value. RPBE, without dispersion, has the same sign as r²SCAN+rVV10."}], "rate_constants": {"about": "log₁₀ of rates in s⁻¹ over one saddle at one site, by harmonic transition-state theory. Each takes its method's energies, and r²SCAN+rVV10's quantum vibrations of the atoms that the zero-point terms cover, with those under 50 cm⁻¹ raised to that. The spread is that of the methods with dispersion. It isn't the whole error, since tunnelling, other paths, anharmonic motion and the other atoms' entropy are left out. None is given where a barrier is too low for the theory, or from a molecule that the method binds by under 3kT. They haven't been checked against measurements, and aren't rates of growth or etching.", "tables": [{"of": "From the gas over saddle 2. It's for a free site and an ideal gas at 1 Torr, and holds while adsorbed molecules mostly desorb again. None is given where they would mostly fill the site.", "rates": [{"celsius": 25, "log10_per_second": {"r²SCAN+rVV10": null, "CCSD(T) on a cluster": -12.9, "HSE06-D3(BJ)": null, "rev-vdW-DF2": null, "RPBE": -19.2, "ωB97M-V on a cluster": null}}, {"celsius": 250, "log10_per_second": {"r²SCAN+rVV10": -3.5, "CCSD(T) on a cluster": -6.3, "HSE06-D3(BJ)": -5.5, "rev-vdW-DF2": -4.0, "RPBE": -9.9, "ωB97M-V on a cluster": -5.1}, "spread_in_decades": 2.8}, {"celsius": 600, "log10_per_second": {"r²SCAN+rVV10": -1.1, "CCSD(T) on a cluster": -2.8, "HSE06-D3(BJ)": -2.3, "rev-vdW-DF2": -1.4, "RPBE": -5.0, "ωB97M-V on a cluster": -2.1}, "spread_in_decades": 1.7}]}, {"of": "From the adsorbed complex over saddle 2. The molecule can desorb instead, so this doesn't rank gases by how readily they react.", "rates": [{"celsius": 25, "log10_per_second": {"r²SCAN+rVV10": -9.8, "CCSD(T) on a cluster": -12.9, "HSE06-D3(BJ)": -12.5, "rev-vdW-DF2": -10.0, "RPBE": -16.3, "ωB97M-V on a cluster": -11.4}, "spread_in_decades": 3.1}, {"celsius": 250, "log10_per_second": {"r²SCAN+rVV10": -0.4, "CCSD(T) on a cluster": -2.2, "HSE06-D3(BJ)": -1.9, "rev-vdW-DF2": -0.5, "RPBE": -4.1, "ωB97M-V on a cluster": -1.3}, "spread_in_decades": 1.8}, {"celsius": 600, "log10_per_second": {"r²SCAN+rVV10": 4.6, "CCSD(T) on a cluster": 3.5, "HSE06-D3(BJ)": 3.7, "rev-vdW-DF2": 4.5, "RPBE": 2.4, "ωB97M-V on a cluster": 4.0}, "spread_in_decades": 1.1}]}, {"of": "Backwards from the path's end over saddle 2.", "rates": [{"celsius": 25, "log10_per_second": {"r²SCAN+rVV10": 10.1, "CCSD(T) on a cluster": 8.7, "HSE06-D3(BJ)": 9.8, "rev-vdW-DF2": 10.3, "RPBE": 9.8, "ωB97M-V on a cluster": 9.6}, "spread_in_decades": 1.6}, {"celsius": 250, "log10_per_second": {"r²SCAN+rVV10": 11.4, "CCSD(T) on a cluster": 10.6, "HSE06-D3(BJ)": 11.2, "rev-vdW-DF2": 11.5, "RPBE": 11.3, "ωB97M-V on a cluster": 11.1}, "spread_in_decades": 0.9}, {"celsius": 600, "log10_per_second": {"r²SCAN+rVV10": 12.1, "CCSD(T) on a cluster": 11.6, "HSE06-D3(BJ)": 12.0, "rev-vdW-DF2": 12.2, "RPBE": 12.0, "ωB97M-V on a cluster": 12.0}, "spread_in_decades": 0.6}]}]}, "states": {"about": "All of these are r²SCAN+rVV10's, unless a key names another method. An atom's number is its place in the cell, and a bonded neighbour is any atom within about 1.3 times the sum of the covalent radii, which at a saddle can be a mere contact. Energies count from the surface before the step, with any arriving gas far away. An imaginary wavenumber is from DFT's curvature along a direction that the optimiser's model gave, so its size is roughly a lower limit. Stiff vibrations are the harmonic ones above 1300 cm⁻¹, of the atoms around the reacting bonds alone. A slab's gap and edges are those of the whole thin slab at its k-points, surface states and underside included, so they aren't the material's own. Where a molecule has no bound empty level, its LUMO is a state of its box. The dipole is the whole cell's, and is positive where its positive end is on top. Bader's charges are from VASP's smooth valence density, in basins that critic2 found, and in tests lay up to 0.23 e from those of our DFT code (about 6% of Si's, and 10% of H's). ", "in_order": [{"state": "the surface before the step", "is": "a minimum", "lengths_Å": {"Si85–N99": 1.71}, "stiff_vibrations_per_cm": [3390, 3432], "bonded_neighbours_Å": {"Si85": "O157 1.64, N99 1.71, N94 1.72, N79 1.74", "N99": "H132 1.02, Si85 1.71, Si72 1.71"}, "bader_charges_e": {"Si85": 3.13, "N99": -2.02}, "gap_eV": {"r²SCAN+rVV10": 3.91, "HSE06-D3(BJ)": 4.39}, "band_edges_from_the_vacuum_eV": {"r²SCAN+rVV10": {"highest_filled": -4.49, "lowest_empty": -0.58}, "HSE06-D3(BJ)": {"highest_filled": -5.08, "lowest_empty": -0.69}}, "dipole_e_Å": 0.55, "angles_deg": {"Si85–N99–Si72": 128}}, {"state": "the arriving gas", "is": "a molecule of HF", "lengths_Å": {"F159–H160": 0.92}, "stiff_vibrations_per_cm": [4055], "bonded_neighbours_Å": {"F159": "H160 0.92", "H160": "F159 0.92"}, "bader_charges_e": {"F159": -0.77, "H160": 0.77}, "homo_lumo_gap_eV": {"r²SCAN+rVV10": 9.72, "HSE06-D3(BJ)": 10.73}}, {"state": "the adsorbed complex", "is": "a minimum off the path, the lowest that was found with the gas whole, which may lie at another site", "energy_eV": -0.73, "lengths_Å": {"F159–H160": 0.97, "H160–O157": 1.55, "H160–Si85": 2.57}, "stiff_vibrations_per_cm": [3030, 3174, 3405], "bonded_neighbours_Å": {"Si85": "O157 1.67, N99 1.70, N94 1.71, N79 1.72", "O157": "H158 1.00, Si85 1.67", "F159": "H160 0.97", "H160": "F159 0.97"}, "bader_charges_e": {"Si85": 3.13, "O157": -1.49, "F159": -0.82, "H160": 0.76, "sum over the atoms from the gas": -0.06}, "gap_eV": {"r²SCAN+rVV10": 4.09, "HSE06-D3(BJ)": 4.59}, "dipole_e_Å": 0.25}, {"state": "the path's start", "is": "a minimum", "energy_eV": -0.12, "lengths_Å": {"Si85–F159": 3.05, "N99–H160": 1.58, "F159–H160": 1.01, "Si85–N99": 1.75}}, {"state": "saddle 1", "is": "a saddle", "energy_eV": -0.1, "lengths_Å": {"Si85–F159": 2.98, "N99–H160": 1.31, "F159–H160": 1.15, "Si85–N99": 1.78}, "angles_deg": {"H160–F159–Si85": 42, "N99–Si85–F159": 55, "F159–H160–N99": 167, "Si85–N99–H160": 93}, "imaginary_wavenumber_per_cm": 377, "stiff_vibrations_per_cm": [1427, 1526, 3268, 3523], "bonded_neighbours_Å": {"Si85": "O157 1.63, N94 1.70, N79 1.72, N99 1.78", "N99": "H132 1.03, H160 1.31, Si85 1.78, Si72 1.79", "F159": "H160 1.15", "H160": "F159 1.15, N99 1.31"}, "bader_charges_e": {"Si85": 3.12, "N99": -1.93, "F159": -0.79, "H160": 0.62, "sum over the atoms from the gas": -0.17}, "gap_eV": {"r²SCAN+rVV10": 3.97, "HSE06-D3(BJ)": 4.48}, "dipole_e_Å": 0.45}, {"state": "intermediate 1", "is": "a minimum", "energy_eV": -0.25, "lengths_Å": {"Si85–F159": 3.2, "N99–H160": 1.04, "F159–H160": 1.92, "Si85–N99": 1.84}}, {"state": "saddle 2", "is": "a saddle", "energy_eV": 0.53, "lengths_Å": {"Si85–F159": 2.21, "N99–H160": 1.03, "F159–H160": 1.8, "Si85–N99": 1.82}, "angles_deg": {"H160–F159–Si85": 69, "N99–Si85–F159": 71, "F159–H160–N99": 111, "Si85–N99–H160": 103}, "imaginary_wavenumber_per_cm": 228, "stiff_vibrations_per_cm": [1587, 3055, 3230, 3618], "bonded_neighbours_Å": {"Si85": "O157 1.65, N79 1.74, N94 1.76, N99 1.82, F159 2.21", "N99": "H160 1.03, H132 1.04, Si72 1.80, Si85 1.82", "F159": "Si85 2.21", "H160": "N99 1.03"}, "bader_charges_e": {"Si85": 3.12, "N99": -1.88, "F159": -0.85, "H160": 0.56, "sum over the atoms from the gas": -0.29}, "gap_eV": {"r²SCAN+rVV10": 3.91, "HSE06-D3(BJ)": 4.4}, "dipole_e_Å": 0.52}, {"state": "the path's end", "is": "a minimum", "energy_eV": 0.33, "lengths_Å": {"Si85–F159": 1.77, "N99–H160": 1.04, "F159–H160": 2.05, "Si85–N99": 1.86}, "stiff_vibrations_per_cm": [1654, 3079, 3131, 3773], "bonded_neighbours_Å": {"Si85": "O157 1.69, F159 1.77, N79 1.77, N94 1.83, N99 1.86", "N99": "H132 1.03, H160 1.04, Si72 1.79, Si85 1.86", "F159": "Si85 1.77", "H160": "N99 1.04"}, "bader_charges_e": {"Si85": 3.16, "N99": -1.83, "F159": -0.88, "H160": 0.51, "sum over the atoms from the gas": -0.37}, "gap_eV": {"r²SCAN+rVV10": 3.78, "HSE06-D3(BJ)": 4.23}, "dipole_e_Å": 0.63}]}, "structures": {"about": "Positions in Å of the reacting groups and the atoms that hold them, with the vacuum along +z. The minima and saddles are r²SCAN+rVV10's. The slab is periodic in its plane, so two bonded atoms may be printed a cell apart.", "the path's start": "Si72 -1.15 2.37 11.59; N79 1.98 1.38 11.53; Si85 1.64 2.23 12.98; N94 2.20 3.83 13.12; N99 -0.12 2.26 13.02; H132 -0.44 2.98 13.69; O157 2.26 1.49 14.31; F159 -0.01 0.33 14.71; H160 -0.12 1.01 13.98", "saddle 1": "Si72 -1.16 2.37 11.58; N79 1.99 1.39 11.52; Si85 1.67 2.23 12.98; N94 2.21 3.84 13.10; N99 -0.12 2.26 13.03; H132 -0.42 3.00 13.68; O157 2.24 1.48 14.32; F159 -0.02 0.38 14.59; H160 -0.17 1.19 13.79", "saddle 2": "Si72 -1.22 2.43 11.51; N79 1.91 1.35 11.58; Si85 1.51 2.09 13.10; N94 2.14 3.74 13.11; N99 -0.25 2.57 13.02; H132 -0.41 3.49 13.48; O157 2.28 1.53 14.45; F159 0.27 0.38 13.77; H160 -0.70 1.89 13.65", "the path's end": "Si72 -1.22 2.45 11.50; N79 1.90 1.34 11.59; Si85 1.44 1.98 13.17; N94 2.10 3.69 13.12; N99 -0.30 2.63 13.03; H132 -0.42 3.59 13.40; O157 2.43 1.61 14.49; F159 0.49 0.58 13.67; H160 -0.90 2.09 13.69"}, "notes_on_the_results": {"doubts": ["The path's start lies 0.61 eV above the adsorbed complex. No path up to it was converged, so a higher saddle may lie there."]}, "run_times": ["relaxations with the learned potential PET-MAD and D3(BJ) (158 atoms): 111 s on 8 vCPUs (AMD EPYC).", "search for the lowest product with the learned potential PET-MAD and D3(BJ) (160 atoms): 569 s on 16 vCPUs (AMD EPYC).", "search for the step's paths with the learned potential PET-MAD and D3(BJ) (160 atoms): 7,469 s on 16 vCPUs (AMD EPYC).", "starts for a second search with the learned potential PET-MAD and D3(BJ) (160 atoms): 601 s on 8 vCPUs (AMD EPYC).", "searches for saddles and their ends with a learned potential, and not DFT (160 atoms): 113 s on one shared H100.", "single points on a second search's paths with the learned potential PET-MAD and D3(BJ) (160 atoms): 160 s on 4 vCPUs (AMD EPYC).", "search for adsorbed complexes with the learned potential PET-MAD and D3(BJ), 2 runs (160 atoms): 1,153 to 1,435 s each on 16 vCPUs (AMD EPYC).", "single points of a molecule or a capped cluster in HSE06-D3(BJ), ωB97M-V, r²SCAN+rVV10, in a triple-zeta basis, in PySCF, 6 runs (2 to 17 atoms): 10 to 155 s each on 8 vCPUs (AMD EPYC).", "CCSD(T) of a molecule or a capped cluster in a triple-zeta basis, with MP2 in a quadruple-zeta one, in PySCF, 2 runs (2 to 15 atoms): 10 to 176 s each on 8 vCPUs (AMD EPYC).", "CCSD(T) of a molecule or a capped cluster in a triple-zeta basis, with MP2 in a quadruple-zeta one, in PySCF, 4 runs (17 atoms): 241 to 313 s each on 16 vCPUs (AMD EPYC, Intel Xeon)."]}